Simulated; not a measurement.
{"formula": "Pb(SH)Br", "space_group": "C2/m", "property": "spin–orbit splittings at the band edges", "method": {"name": "r²SCAN with spin–orbit coupling", "program": "dft", "known_error": "In our tests on 11 semiconductors with no atom heavier than tellurium, r²SCAN's split-off energies were typically 5% under the measured ones (in Carrier and Wei, arXiv:cond-mat/0403409), while its gaps are usually too narrow, and its spin splittings have had only one test against measurement (Sakano et al., arXiv:1205.3005)."}, "notes": ["The bands, and so the gap, were made self-consistent with spin–orbit coupling, with no atom moved.", "The crystal has an inversion, which with time reversal keeps every level twofold, so no band's spins are split.", "Coordinates of k are in the reciprocal axes of the conventional cell.", "The remaining notes are on the crystal's structure and ground state.", "Without spin–orbit coupling, the gap in r²SCAN+rVV10 of a halide of Tl or Pb is typically about 10% too narrow.", "With spin–orbit coupling a gap in r²SCAN+rVV10 is usually too narrow, so it needn't be nearer the real one than the gap without."], "structure": {"cell": {"a": 11.459, "b": 4.27, "c": 8.615, "beta": 117.42}, "sites": [["Pb", "4i", 0.1787, 0, 0.2031], ["H", "4i", 0.0839, 0, 0.632], ["S", "4i", 0.1783, 0, 0.5804], ["Br", "4i", 0.4098, 0, 0.1291]], "relaxed_in": "r²SCAN+rVV10", "starting_structure": "a calculated one, made by putting other elements into a structure from the Materials Project or the Crystallography Open Database and relaxing it with the learned potential PET-OMat"}, "values": {"r²SCAN_gap_without_the_coupling_eV": 2.46, "r²SCAN_gap_with_the_coupling_eV": 2.13, "valence_top_at": "near k = (0.48, 0.17, 0.1)", "conduction_bottom_at": "zone-boundary point k = (1, 0, 0)", "valence_spin_splitting_meV": 0, "valence_spin_splitting_coefficient_α_eV_Å": 0, "conduction_spin_splitting_meV": 0, "conduction_spin_splitting_coefficient_α_eV_Å": 0}, "ground_state": {"method": "r²SCAN+rVV10", "program": "dft", "energy_above_hull_meV_per_atom": 7, "magnetic_order": "none"}, "notes_on_the_results": {"notes": ["Without the coupling, neither edge is a threefold level that lies clear of the other bands, so no split-off energy is given."]}, "run_times": {"this_property": ["r²SCAN single point, 2 runs (8 atoms): 12 s (60 k-points) and 24 s (240 k-points) on 4 vCPUs (Intel Xeon).", "r²SCAN single point with band energies, 3 runs (8 atoms, 60 k-points): from 9 s (bands at 10 k-points) to 22 s (bands at 106 k-points) on 4 vCPUs (Intel Xeon), summing to 42 s.", "r²SCAN+SOC single point with band energies (8 atoms, 60 k-points, with a search for the band edges over many further k-points): 6 s on 16 vCPUs (AMD EPYC).", "Together these used 6.8 vCPU-minutes."]}}